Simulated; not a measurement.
{"material": "amorphous Si₀.₇Nb₀.₃O₁.₈₄N₀.₂ on 4H-SiC", "family": "amorphous insulators on GaN and silicon carbide", "design": {"channel": "4H-SiC", "host": "Si", "guest": "Nb", "share": 0.3, "nitrogen": 0.1}, "what": "one cell of amorphous Si₀.₇Nb₀.₃O₁.₈₄N₀.₂", "formula": "Nb11N7O67Si25", "method": "Quenched from the melt with the learned potential PET-MAD, which also gave the vibrations, and relaxed with its cell in r²SCAN (our DFT code). The gap with vibrations is from one snapshot, so its difference from the gap at rest is noisy. A gap is at Γ. It passes over one filled level for every 20 anions, and up to as many empty ones that are spread over fewer than ten atoms. The optical permittivity is from r²SCAN in VASP.", "check_against_measurements": {"summary": "Barriers for holes were compared with 18 photoemission values from three groups, mostly of simple oxides on GaN. A change of insulator within one group's values was 0.63 eV off, against 1.03 eV for predicting no change, but among the metal oxides alone it was hardly better than predicting no change. Barriers for electrons failed the same check (1.6 eV off, no better than no change), and oxynitrides, the interface's own dipole and the other properties are unchecked.", "properties": {"barrier for holes": {"bar": "missed, with an error in a change of 0.63 eV, where 0.5 was allowed and predicting no change gives 1.03", "least_change_taken_as_resolved": "0.65 eV"}}, "failed": {"barrier for electrons": "an error in a change of 1.63 eV, against a bar of 0.50 and 1.60 for predicting no change"}}, "known_limit": "Against 12 measured cases on GaN and SiC, ten of this method's conduction edges were within about 0.8 eV, as often high as low. MgO's was about 3 eV too low, and that of an oxide of Al and Ti 1.5 eV too high. So a change in the barrier for electrons between insulators was no better than predicting none.", "caveats": ["By our own rule, a cell is partly crystallised if its cations' strongest Bragg peak is over half a perfect crystal's. Glassy ones have 0.15 to 0.4 of it, and some lie between.", "The hybrid's gaps of these glasses can miss those of real films by about 2 eV either way. Silica's is 9.9 eV against a measured 8.9 (Afanas'ev and Stesmans, 2000), and MgO's barriers on GaN are 2.3 eV for holes and 0.1 for electrons, against a measured 1.2 and 2.8 (Supardan and colleagues, 2019)."], "quench_ps": 13.8, "partly_crystallised": false, "density_g_cm3": 2.911, "optical_permittivity_zz": 2.95, "gap_ev": {"r2scan": 3.591, "hse06": 4.551, "dielectric_dependent_pbe0": 6.085, "dielectric_dependent_pbe0_with_vibrations": 6.089}, "cations": {"Nb": {"anions_around": 5.273, "median_bond_angstrom": 1.952}, "Si": {"anions_around": 4.0, "median_bond_angstrom": 1.626}}, "largest_force_left_ev_angstrom": 0.023, "structure_from_learned_potential": {"lattice_angstrom": [[11.815, 0.0, 0.0], [0.0, 11.815, 0.0], [0.0, 0.0, 11.815]], "sites_fractional": [["Nb", 0.212, 0.1245, 0.3337], ["O", 0.9951, 0.5499, 0.5586], ["O", 0.3619, 0.747, 0.7978], ["Nb", 0.8157, 0.0676, 0.9883], ["O", 0.078, 0.0837, 0.4252], ["O", 0.1236, 0.2742, 0.0041], ["O", 0.7936, 0.0559, 0.8239], ["Si", 0.6153, 0.8525, 0.3645], ["O", 0.8908, 0.1443, 0.6326], ["O", 0.0576, 0.7126, 0.2063], ["O", 0.1729, 0.0628, 0.9474], ["O", 0.0661, 0.5155, 0.7645], ["O", 0.8339, 0.3814, 0.582], ["O", 0.9116, 0.9303, 0.6882], ["O", 0.6686, 0.741, 0.0803], ["Nb", 0.0438, 0.8442, 0.7061], ["O", 0.1361, 0.5149, 0.983], ["O", 0.6661, 0.3082, 0.8601], ["Nb", 0.2777, 0.6829, 0.5241], ["Si", 0.0191, 0.3761, 0.2638], ["O", 0.724, 0.5556, 0.9841], ["Nb", 0.7723, 0.4104, 0.9347], ["Si", 0.5959, 0.2244, 0.9452], ["O", 0.2711, 0.2497, 0.6807], ["Si", 0.5869, 0.9369, 0.6021], ["O", 0.1385, 0.6984, 0.6371], ["O", 0.3436, 0.4271, 0.9901], ["O", 0.6943, 0.3285, 0.275], ["O", 0.8476, 0.6277, 0.1555], ["Si", 0.2748, 0.7361, 0.9011], ["Si", 0.2, 0.1634, 0.0355], ["O", 0.3191, 0.462, 0.37], ["O", 0.1509, 0.6926, 0.8552], ["O", 0.8965, 0.9528, 0.4457], ["Si", 0.0331, 0.954, 0.4418], ["Si", 0.9518, 0.6346, 0.2456], ["N", 0.9439, 0.3054, 0.3649], ["Si", 0.7775, 0.0216, 0.4497], ["O", 0.523, 0.3025, 0.0296], ["N", 0.763, 0.6355, 0.5479], ["O", 0.0853, 0.8901, 0.3324], ["Si", 0.168, 0.9424, 0.886], ["Nb", 0.2593, 0.3287, 0.561], ["O", 0.2544, 0.5251, 0.1696], ["O", 0.8311, 0.1092, 0.1671], ["Nb", 0.8268, 0.2369, 0.2538], ["Si", 0.3904, 0.3165, 0.0558], ["Si", 0.8243, 0.0369, 0.6883], ["Si", 0.4323, 0.4796, 0.4486], ["O", 0.3179, 0.6471, 0.9951], ["Si", 0.9886, 0.285, 0.0187], ["N", 0.952, 0.3103, 0.1552], ["O", 0.4367, 0.9941, 0.0728], ["Si", 0.0727, 0.5839, 0.8848], ["Si", 0.2635, 0.5285, 0.0339], ["Si", 0.7746, 0.6506, 0.4069], ["O", 0.7576, 0.5214, 0.3611], ["Si", 0.8552, 0.6703, 0.8359], ["O", 0.2561, 0.8219, 0.2019], ["N", 0.2693, 0.2289, 0.4273], ["O", 0.0369, 0.9031, 0.8627], ["O", 0.3286, 0.8236, 0.5768], ["O", 0.3288, 0.2032, 0.0133], ["O", 0.4139, 0.39, 0.5494], ["O", 0.9493, 0.6276, 0.9277], ["O", 0.8056, 0.1525, 0.4121], ["N", 0.3367, 0.0192, 0.3165], ["O", 0.0801, 0.8976, 0.5577], ["O", 0.4204, 0.608, 0.4945], ["O", 0.1818, 0.1316, 0.1676], ["O", 0.2398, 0.8537, 0.9636], ["O", 0.6854, 0.1465, 0.0166], ["Si", 0.1515, 0.7791, 0.2835], ["O", 0.7628, 0.761, 0.877], ["O", 0.5984, 0.9104, 0.9471], ["O", 0.8019, 0.5499, 0.7843], ["O", 0.7575, 0.3459, 0.0644], ["O", 0.2165, 0.51, 0.5854], ["O", 0.6369, 0.5367, 0.1838], ["O", 0.9436, 0.1585, 0.9797], ["O", 0.9315, 0.3741, 0.9276], ["O", 0.3656, 0.3339, 0.1902], ["O", 0.515, 0.8539, 0.2707], ["O", 0.5427, 0.4595, 0.3723], ["O", 0.3958, 0.9641, 0.8536], ["O", 0.5663, 0.8591, 0.4905], ["O", 0.0034, 0.5107, 0.2674], ["O", 0.47, 0.0096, 0.6225], ["Nb", 0.3823, 0.9214, 0.2096], ["Si", 0.7194, 0.6157, 0.1081], ["O", 0.5573, 0.8471, 0.7065], ["O", 0.5228, 0.1223, 0.8941], ["O", 0.6957, 0.9643, 0.3548], ["N", 0.2096, 0.7059, 0.3915], ["Si", 0.4898, 0.998, 0.9452], ["O", 0.9318, 0.7131, 0.7282], ["Si", 0.1035, 0.5641, 0.6406], ["Nb", 0.9327, 0.2653, 0.5252], ["Si", 0.655, 0.4584, 0.2965], ["Nb", 0.8499, 0.5381, 0.6242], ["N", 0.7174, 0.0048, 0.5884], ["O", 0.8997, 0.6876, 0.3617], ["O", 0.0725, 0.3112, 0.563], ["O", 0.1544, 0.3517, 0.2664], ["Nb", 0.3972, 0.8878, 0.7109], ["O", 0.6842, 0.7355, 0.3479], ["O", 0.2047, 0.9192, 0.7514], ["Si", 0.2745, 0.4171, 0.2516], ["Si", 0.7035, 0.8294, 0.9814], ["O", 0.8043, 0.9137, 0.0269]]}, "structure_after_r2scan": {"lattice_angstrom": [[11.854, 0.002, 0.224], [0.002, 11.86, -0.005], [0.224, -0.005, 11.749]], "sites_fractional": [["Nb", 0.2104, 0.1227, 0.3329], ["O", 0.9928, 0.5493, 0.5608], ["O", 0.3621, 0.7495, 0.7909], ["Nb", 0.812, 0.0693, 0.9943], ["O", 0.0737, 0.0869, 0.4286], ["O", 0.1244, 0.2711, 0.997], ["O", 0.787, 0.0587, 0.8279], ["Si", 0.6205, 0.8527, 0.3655], ["O", 0.8892, 0.1428, 0.6328], ["O", 0.0623, 0.7168, 0.2089], ["O", 0.1706, 0.0586, 0.9521], ["O", 0.0651, 0.5157, 0.7662], ["O", 0.831, 0.3767, 0.5805], ["O", 0.9078, 0.9312, 0.6942], ["O", 0.6654, 0.7406, 0.0825], ["Nb", 0.0384, 0.8458, 0.7081], ["O", 0.1356, 0.5151, 0.985], ["O", 0.6776, 0.3032, 0.8619], ["Nb", 0.2767, 0.6865, 0.5242], ["Si", 0.0173, 0.3789, 0.2589], ["O", 0.7352, 0.5546, 0.9908], ["Nb", 0.7766, 0.4073, 0.9396], ["Si", 0.5993, 0.2201, 0.9426], ["O", 0.2586, 0.2481, 0.6775], ["Si", 0.5876, 0.9367, 0.6049], ["O", 0.1346, 0.6998, 0.6372], ["O", 0.3409, 0.4243, 0.9834], ["O", 0.6981, 0.33, 0.2801], ["O", 0.8487, 0.6422, 0.1587], ["Si", 0.2752, 0.7343, 0.897], ["Si", 0.1995, 0.1629, 0.034], ["O", 0.3211, 0.4609, 0.3661], ["O", 0.1533, 0.6894, 0.8541], ["O", 0.8991, 0.9492, 0.4475], ["Si", 0.035, 0.9553, 0.4439], ["Si", 0.9534, 0.6401, 0.2451], ["N", 0.9406, 0.3076, 0.3612], ["Si", 0.7811, 0.0192, 0.4514], ["O", 0.5208, 0.3019, 0.0214], ["N", 0.7627, 0.6343, 0.5537], ["O", 0.094, 0.8946, 0.3333], ["Si", 0.1683, 0.9406, 0.8871], ["Nb", 0.2511, 0.3281, 0.5583], ["O", 0.2579, 0.527, 0.1668], ["O", 0.8334, 0.1085, 0.1641], ["Nb", 0.8281, 0.237, 0.2538], ["Si", 0.3879, 0.3149, 0.0487], ["Si", 0.8202, 0.038, 0.6921], ["Si", 0.4279, 0.4788, 0.4485], ["O", 0.3202, 0.6442, 0.9871], ["Si", 0.9895, 0.2821, 0.0133], ["N", 0.9551, 0.3079, 0.1524], ["O", 0.4384, 0.996, 0.0729], ["Si", 0.0735, 0.5831, 0.887], ["Si", 0.2637, 0.5278, 0.03], ["Si", 0.7756, 0.6505, 0.4116], ["O", 0.7591, 0.5221, 0.3649], ["Si", 0.8561, 0.6673, 0.8396], ["O", 0.2659, 0.8188, 0.2027], ["N", 0.2657, 0.2293, 0.4229], ["O", 0.0378, 0.901, 0.8645], ["O", 0.328, 0.8272, 0.5726], ["O", 0.3285, 0.2011, 0.0074], ["O", 0.4051, 0.3884, 0.5486], ["O", 0.9498, 0.6285, 0.9302], ["O", 0.8101, 0.1493, 0.412], ["N", 0.3349, 0.0186, 0.3152], ["O", 0.0813, 0.901, 0.5597], ["O", 0.4167, 0.6071, 0.4936], ["O", 0.1793, 0.1366, 0.1683], ["O", 0.2357, 0.8495, 0.9626], ["O", 0.6782, 0.1443, 0.0246], ["Si", 0.157, 0.7802, 0.2844], ["O", 0.7624, 0.7584, 0.8784], ["O", 0.5956, 0.9056, 0.9444], ["O", 0.8059, 0.5476, 0.7874], ["O", 0.7603, 0.3404, 0.0694], ["O", 0.2126, 0.5109, 0.5832], ["O", 0.6421, 0.5383, 0.1896], ["O", 0.9405, 0.1595, 0.9718], ["O", 0.9352, 0.3748, 0.9263], ["O", 0.3618, 0.3329, 0.1843], ["O", 0.5226, 0.8572, 0.2732], ["O", 0.5437, 0.4579, 0.377], ["O", 0.3934, 0.966, 0.8562], ["O", 0.5707, 0.8588, 0.4932], ["O", 0.9976, 0.5126, 0.2553], ["O", 0.4699, 0.0108, 0.62], ["Nb", 0.3898, 0.92, 0.2111], ["Si", 0.7233, 0.62, 0.1125], ["O", 0.5512, 0.8515, 0.7097], ["O", 0.5305, 0.1183, 0.8877], ["O", 0.703, 0.9629, 0.3554], ["N", 0.2092, 0.7052, 0.3926], ["Si", 0.4906, 0.9966, 0.9419], ["O", 0.9331, 0.7156, 0.7313], ["Si", 0.0998, 0.5657, 0.6404], ["Nb", 0.9303, 0.2619, 0.5222], ["Si", 0.6585, 0.4596, 0.3016], ["Nb", 0.8459, 0.5325, 0.6247], ["N", 0.718, 0.0047, 0.5913], ["O", 0.9025, 0.6865, 0.3667], ["O", 0.0673, 0.3129, 0.5573], ["O", 0.1518, 0.3588, 0.2671], ["Nb", 0.389, 0.8954, 0.7082], ["O", 0.6884, 0.7348, 0.3504], ["O", 0.2077, 0.9238, 0.751], ["Si", 0.2738, 0.419, 0.2489], ["Si", 0.7005, 0.829, 0.9818], ["O", 0.7984, 0.9144, 0.0267]]}, "run_times": ["r²SCAN and HSE06 on the channel's crystal in our DFT code (8 atoms): 8 s on 16 vCPUs (Intel Xeon).", "melt, quench and vibrations of the glass with PET-MAD, 6 runs (110 atoms): 2,064 to 2,409 s each on 4 vCPUs (AMD EPYC).", "r²SCAN relaxation of the glass in our DFT code, 6 runs (110 atoms): 165 to 883 s each on 16 vCPUs (AMD EPYC, Intel Xeon).", "levels of the glass in our DFT code, once with HSE06 and twice with dielectric-dependent PBE0, 6 runs (110 atoms): 174 to 503 s each on 16 vCPUs (AMD EPYC, Intel Xeon).", "melt and quench of the insulator on the channel with PET-MAD, 10 runs (283 atoms): 642 to 3,056 s each on 16 vCPUs (AMD EPYC, Intel Xeon).", "r²SCAN relaxation of the stack in our DFT code, 10 runs (379 atoms): 185 to 253 s each on 16 vCPUs (AMD EPYC)."]}